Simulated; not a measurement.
{"formula": "Bi2S6O21", "space_group": "P-1", "property": "point defect", "of": {"defect": "interstitial O"}, "method": {"name": "r²SCAN+rVV10 supercell at one k-point, searched from several starting structures in PBEsol, corrected for its size, and set against HSE06's band edges", "program": "VASP 6.6.1, with our DFT code for the band edges and the permittivity, and pydefect 0.10.1 for the correction"}, "notes": ["Charges from +2 to −2 were calculated, in a supercell of 116 atoms whose images lie 11.7 Å apart. There, at one mean-value k-point, away from Γ, VASP relaxed 15 defect structures with PBEsol, and then, with r²SCAN+rVV10, the best at each charge that the defect held. A relaxation stops, often at its first step in the second functional, once it is predicted to gain under 4 meV more in the first or 8 meV in the second, and that gain is counted. One that runs out of steps may have up to 50 meV left. The size correction (after Kumagai and Oba) uses a static permittivity of 10.0 to 16.1 by axis.", "Each charge's spin was chosen at a k-point that splits degenerate levels, and in PBEsol unless another came close there, so a higher one may be the true one. Only its likeliest places were calculated, so a lower one may have been missed. Only the nearest neighbours are listed, so longer bonds may be left out.", "The remaining notes are on the crystal's structure and ground state.", "A crystal with this formula and space group has been made, but this one began from another, predicted structure, and needn't have the same arrangement of atoms.", "Without spin–orbit coupling, a wide gap in r²SCAN+rVV10 of an oxide of Bi is typically within about 10% of the measured edge of absorption.", "With spin–orbit coupling a gap in r²SCAN+rVV10 is usually too narrow, so it needn't be nearer the real one than the gap without."], "caution": "Some of these results are doubtful; see the notes after them.", "values": {"stable_charges": null, "transition_levels": null, "formation_energy_with_fermi_level_at_valence_band_top_eV": null, "formation_energy_with_fermi_level_in_mid_gap_eV": null}, "structure": {"cell": {"a": 6.54, "b": 10.185, "c": 11.474, "alpha": 91.13, "beta": 97.35, "gamma": 94.39}, "sites": [["Bi", "2i", 0.0906, 0.0944, 0.2668], ["Bi", "2i", 0.3416, 0.4136, 0.7239], ["S", "2i", 0.0838, 0.8098, 0.4493], ["S", "2i", 0.1296, 0.446, 0.2349], ["S", "2i", 0.1658, 0.1698, 0.9296], ["S", "2i", 0.2218, 0.6736, 0.9089], ["S", "2i", 0.4247, 0.0672, 0.7746], ["S", "2i", 0.4673, 0.702, 0.5419], ["O", "2i", 0.0169, 0.5118, 0.6894], ["O", "2i", -0.0118, 0.0975, 0.8615], ["O", "2i", 0.0052, 0.4216, 0.1068], ["O", "2i", 0.029, 0.7978, 0.5672], ["O", "2i", 0.0706, 0.2474, 0.6423], ["O", "2i", 0.166, 0.9414, 0.4234], ["O", "2i", 0.1878, 0.7776, 0.8245], ["O", "2i", 0.1698, 0.165, 0.0545], ["O", "2i", 0.2127, 0.3225, 0.2698], ["O", "2i", 0.2107, 0.302, 0.8885], ["O", "2i", 0.2477, 0.7121, 0.0296], ["O", "2i", 0.2681, 0.7153, 0.4406], ["O", "2i", 0.2396, 0.0076, 0.7032], ["O", "2i", 0.2905, 0.5474, 0.2191], ["O", "2i", 0.3686, 0.5831, 0.8756], ["O", "2i", 0.381, 0.6272, 0.6325], ["O", "2i", 0.4115, 0.0191, 0.2044], ["O", "2i", 0.364, 0.0869, 0.9072], ["O", "2i", 0.4058, 0.3741, 0.5253], ["O", "2i", 0.4472, 0.1668, 0.4233], ["O", "2i", 0.5107, 0.803, 0.2637]], "relaxed_in": "r²SCAN+rVV10", "starting_structure": "a calculated one from the Alexandria database"}, "ground_state": {"method": "r²SCAN+rVV10", "program": "our DFT code", "energy_above_hull_meV_per_atom": 0, "magnetic_order": "none"}, "notes_on_the_results": {"notes": ["The band edges are HSE06's, by our DFT code, 6.0 eV apart. Aligned by the mean electrostatic potential, HSE06's valence-band top lies 0.75 eV below r²SCAN+rVV10's, and its conduction-band bottom 0.34 eV above r²SCAN+rVV10's, whose gap is 4.92 eV with the supercell's settings. These values leave out spin–orbit coupling, which narrows the ground state's gap by 1.12 eV. Unless it is said below, a deep level stays put while those edges move, so its depth changes by that edge's shift.", "The defect's levels aren't settled, since at a charge of +2 and −2 a run didn't finish or didn't settle.", "The study goes on without counting those runs of the defect, so none of the numbers below is settled. That leaves no calculated state at a charge of −2, though one there may be stable. It may lie far lower, so any formation energy below may be far too high, and any charge beyond those that were calculated is a guess. As the Fermi level rises through the gap, the defect's charge goes from +2 to +1, then 0. (+2/+1) lies 0.54 eV above the valence-band top and 5.48 eV below the conduction-band bottom. (+1/0) lies 1.86 eV above the valence-band top and 4.16 eV below the conduction-band bottom.", "At a charge of 0, it has 1 O at 1.47 Å, and 2 O atoms have moved 0.7 to 0.9 Å away from it. At a charge of +1, with one unpaired electron and 90% of the atoms' spin on two O, it has 1 O at 1.31 Å, and 2 O atoms have moved 1.2 Å off their sites. At a charge of +2, it has 2 O at 1.40 to 1.55 Å.", "Formation energy, not settled: 3.49 eV with the Fermi level in mid-gap (1.08 eV at the valence-band top and 3.49 eV at the conduction-band bottom), under the conditions of growth that favour the defect most, with a chemical potential, counted from the element at 0 K, of −1.10 eV for O, in equilibrium with O₂ gas at 1000 K and 1 bar. Under the conditions that favour it least, it costs 0.58 eV more.", "At a charge of +1 the defect can capture an electron from the conduction-band bottom, which frees 4.16 eV. Its luminescence isn't settled, since its levels aren't, so these numbers are only for information. The atoms then move, by 9.8 amu^½ Å in mass-weighted distance, and give 2.34 eV to phonons, so the emission peaks at 1.82 eV. Of that relaxation, 0.44 eV is the correction for the cell's size, mostly for the ions' polarisation beyond it. The motion and its forces are only those within the cell. By the forces that set off that motion, the phonons' mean energy is 78 meV, and so the Huang–Rhys factor is 30. That makes the band 1.00 eV wide at half its height in the cold, and 1.05 eV at 300 K. The two states' parabolas cross 0.36 eV up, which is the classical barrier to capture without light. Any error in HSE06's gap passes into these energies.", "At a charge of +2 and −2 at least one starting structure didn't settle, or rearranged the whole cell, and is left out.", "The remaining notes are on the crystal's structure and ground state.", "The crystal's relaxation moved far from the starting structure.", "The crystal's strongest bonds, judged by their lengths, formed layers before its relaxation, and now form a three-dimensional network.", "The ground state's band edges weren't searched for again with spin–orbit coupling, so its gap with that may be too wide."], "on_the_method": {"known_error": "This sort of defect wasn't checked systematically, but donors' levels deeper than 0.1 eV were 0.4 eV from measured ones on average, and anion vacancies' 0.6 eV; formation energies were 0.5 eV off for Schottky and Frenkel pairs, nearly all in halides, and a like calculation of neutral oxygen vacancies was 0.8 eV off."}}, "run_times": {"this_property": ["Our DFT code, r²SCAN single point, 2 runs (58 atoms): 14 s (16 k-points) and 39 s (60 k-points) on 16 vCPUs (AMD EPYC).", "Our DFT code, r²SCAN single point with band energies, 2 runs (58 atoms, 16 k-points): 20 s (bands at 14 k-points) and 51 s (bands at 63 k-points) on 16 vCPUs (AMD EPYC).", "Our DFT code, HSE06 single point with band energies (58 atoms, 8 k-points, bands at 1 k-point): 5.6 min on 32 vCPUs (AMD EPYC).", "Our DFT code, r²SCAN single point with band energies (58 atoms, 32 k-points, bands at 4 k-points): 27 s on 16 vCPUs (AMD EPYC).", "Our DFT code, r²SCAN DFPT Γ-point phonons, permittivity and Born charges with their ground state (58 atoms, 16 k-points, further k-points of its own for the field's response): 5.2 min on 16 vCPUs (AMD EPYC).", "pydefect, finite-size charge corrections, 9 runs: 2 to 10 s each on 4 vCPUs (AMD EPYC), summing to 52 s.", "Its runs, timed or not, include those on the perfect crystal, and any on an element, but not those behind its hull of competing phases."]}}